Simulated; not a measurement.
{"formula": "BaB6", "space_group": "Pm-3m", "property": "the band gap in the modified Becke–Johnson potential, a semilocal stand-in for a hybrid", "method": {"name": "the mBJ potential, starting from the crystal as relaxed in r²SCAN", "program": "VASP 6.6.1", "run_in": "mBJ", "in_general": "Tran and Blaha's potential (2009) is made for gaps. It is self-consistent on the ground state's structure and magnetic order, without spin–orbit coupling. In our tests against measured gaps, it erred by 0.2 eV without bias for 29 common s–p semiconductors, where r²SCAN was 0.55 too low. mBJ averaged 0.7 too low for wide-gap insulators, 0.4 for empty d shells and 1.3 for copper(I). Open d shells can be far off. VASP gives the potential and its levels, and our own scripts find the band edges.", "caveats": ["The authors of mBJ fitted its two parameters to the measured band gaps of 23 solids, and this crystal may have been among them."]}, "structure": {"cell": {"a": 4.268}, "sites": [["Ba", "1a", 0, 0, 0], ["B", "6f", 0.2058, 0.5, 0.5]], "relaxed_in": "r²SCAN", "starting_structure": "a measured one from the Crystallography Open Database"}, "values": {"band_gap_in_mBJ_in_eV": 0.18, "excess_of_the_least_direct_gap_over_the_band_gap_in_mBJ_in_eV": 0}, "notes_on_the_results": {"notes": ["Band gap in mBJ, by VASP, on the structure that r²SCAN gave: 0.18 eV, direct, at X.", "The potential's strength c, which follows from the cell's mean of |∇ρ|/ρ, is 1.16. Becke and Johnson's own potential has c = 1.", "Band gap in r²SCAN itself, by our DFT code in the ground state: none, or under 0.05 eV, as the valence and conduction bands touch or nearly do. Both edges are at X. The bands cross or nearly do, for instance at X."]}, "run_times": {"this_calculation": ["VASP, mBJ ground state and band-edge search (7 atoms, 256 k-points): 41 s on 16 vCPUs (AMD EPYC)."]}}